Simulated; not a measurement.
{"formula": "Co5NiAl6", "space_group": "Cmmm", "property": "magnetocrystalline anisotropy and orbital moments", "method": {"name": "r²SCAN with spin–orbit coupling, in the projected form, by second variation, summed by tetrahedra", "program": "dft", "known_error": "On 20 ferromagnetic metals in our tests, given their measured structures and orders, it had the measured easy direction for 16 and the anisotropy constant within a factor of two for 10, but another order can reverse its sign. r²SCAN has no unique form for spins that can tilt. On 60 random magnets with small cells, in the DFT code but with smearing, older PAW data and coarser k-meshes, the spin–orbit part in its multicollinear form, which we trust less, differed from the projected form's by a median of 21%, and had the other sign for 6. In the projected form, second variation came within 10% of self-consistent runs for 56 of the 58 of those that had both."}, "notes": ["The anisotropy is for 0 K, and includes the dipolar energy. We haven't tested the orbital moments against measurements.", "The remaining notes are on the crystal's structure and ground state.", "r²SCAN puts the magnetic metals Cr, Fe and Co too low in energy beside many of their compounds, so one that has been made can seem unstable, most of all where that element is among its competing phases.", "r²SCAN can give a metal moments that are too large, or that the real one lacks, and can choose the wrong order."], "structure": {"cell": {"a": 4.046, "b": 12.139, "c": 5.62}, "sites": [["Co", "2a", 0, 0, 0], ["Co", "4i", 0, 0.3339, 0], ["Co", "4j", 0, 0.3351, 0.5], ["Ni", "2d", 0, 0, 0.5], ["Al", "4l", 0, 0.5, 0.2459], ["Al", "8n", 0, 0.1681, 0.2477]], "relaxed_in": "r²SCAN", "starting_structure": "a calculated one from the Alexandria database"}, "values": {"anisotropy_constant_MJ_per_m3": 0.013, "anisotropy_energy_meV_per_magnetic_atom": 0.0022, "easy_axis": "b", "hard_axis": "c", "direction_is_clear_of_the_k_point_error": false, "orbital_moments_μB": {"spins along b": {"Co1": 0.03, "Co2": 0.019, "Co3": 0.031, "Ni": 0.003}, "spins along a": {"Co1": 0.031, "Co2": 0.02, "Co3": 0.031, "Ni": 0.003}}}, "ground_state": {"method": "r²SCAN", "program": "dft", "energy_above_hull_meV_per_atom": 1, "magnetic_order": "ferrimagnetic"}, "notes_on_the_results": {"notes": ["In the calculated order, spins are opposed in all of the Co2–Co3 pairs at 2.81 Å and in none of the Co1–Co2 pairs at 2.86 Å. An element's sites are numbered as they come in the structure. The real crystal's pattern can be another.", "Spin–orbit coupling is added to the collinear state by second variation. In r²SCAN the spin moments within atomic spheres are Co1 −0.88, Co2 −0.54, Co3 0.92, Ni 0.15 μB.", "The easiest direction comes out as b. Spins along a cost 0.0022 meV per magnetic atom more, and along c, the hardest, 0.0099. The barrier between the first two is K = 0.0126 MJ/m³, to within about 0.0066 from the k-points and how they are summed. K is too near its error, so which direction is easier isn't settled.", "In meV per magnetic atom, the energy along a less that along b is made of +0.0022 from spin–orbit coupling in second variation with smearing, +0.0001 from removing the smearing and −0.0002 from the dipolar fields between the atoms (without a sample's shape). Half the change in each element's spin–orbit energy is Co +0.0014, Ni +0.0009, Al +0.0000. That splits what two elements cause together equally between them, and would add up to the first part if second order were exact.", "Orbital moments are means over a site's atoms, projected on orthogonalised (Löwdin) atomic orbitals, in second variation, and positive where parallel to the atom's spin.", "The dipolar part is summed over the spin density of the run without spin–orbit coupling. It leaves out each atom's field on itself, taking an atom to be all the points that lie nearest to it.", "In its projected form, r²SCAN sees the spin density only along the direction that is being tested, so a tilt of the spins away from that direction has no exchange field.", "The finest k-mesh has 2,592 points. The directions' energies are summed on it by tetrahedra, which have no smearing but converge more slowly with the k-mesh. The density, the spin and orbital moments and the elements' shares have a Gaussian smearing of 0.1 eV. The PAW data and the cutoff, of 561 eV, are the defaults of the DFT code."]}, "run_times": {"this_property": ["r²SCAN single point (12 atoms, 324 k-points, spin-polarised): 36 s on 4 vCPUs (Intel Xeon).", "NumPy and SciPy, dipolar sum over the spin density: 8 s on 4 vCPUs (Intel Xeon).", "r²SCAN single point with force-theorem magnetic anisotropy, continued from the converged state (12 atoms, 324 k-points, 2,592-point k-mesh for the non-self-consistent bands, spin-polarised): 5.2 min on 4 vCPUs (Intel Xeon).", "Together these used 24 vCPU-minutes."]}}